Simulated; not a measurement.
{"defect": "La in place of Hf", "place": "0.4 Å into the amorphous SiO₂ from interface 2, amorphous HfO₂ over amorphous SiO₂", "stack": "amorphous HfO₂ on amorphous SiO₂", "series": ["an impurity on one Hf site of amorphous HfO₂ (at atom Hf21) in a stack of amorphous HfO₂ on amorphous SiO₂, by its element"], "model": "The clean cell has 225 atoms and is 11.0 × 11.0 Å in the plane. It repeats 12 Å of amorphous HfO₂ and 12 Å of amorphous SiO₂, with no vacuum. The periodic stack has 12 Å of amorphous HfO₂ and 12 Å of amorphous SiO₂, with two abrupt interfaces and no hydrogen. Both glasses were melted and quenched together, with walls to keep their cations from mixing, on the learned potential NEP89, and then annealed on the learned potential PET-MAD, while a restraint kept the layers from polarising along the normal. This one was chosen from 12 that r²SCAN relaxed, by their energies, gaps, built-in fields and odd coordinations. r²SCAN aged it by keeping whichever of 441 local disturbances lowered it, and relaxed its atoms and its period at a fixed area. It is one model of many possible local structures.", "method": "Plane-wave PAW DFT in our DFT code, with waves that fade out about a cutoff of 510 eV and end at 561, the one k-point (¼, ¼, ¼) and 0.01 eV of Gaussian smearing. The meta-GGA r²SCAN and the screened hybrid HSE06 each relaxed all the atoms, at a fixed lattice. The learned potential PET-MAD, which knows no charge, relaxed 40 starts near this site and proposed 12 forms. Rough neutral single points, and then the relaxed states' orbitals, suggested which charges could be stable with the Fermi level between about -0.5 and 7.0 eV on HSE06's scale below. No charge past ±4 was tried, nor past ±2 in a cell that differs from the clean one only by an O atom or an added H. r²SCAN relaxed the likeliest forms, and some that were built by rule, with the charge 0 or −1. In each charge that it held, it also relaxed any new form among the lowest two that another learned potential found from those forms and 32 or more distortions. That search had two rounds, whose starts and forms are counted together, repeats included. The second had more and other distortions, and handed up to twice as many forms to r²SCAN. HSE06 relaxed the lowest of them and further starts, with the charge 0 or −1. Each charge's lowest state was then solved again, in every functional, with a free spin and a search for lower electronic states. A charge counts only if it stays at the defect. Its periodic images are removed by this study's own solution of Komsa and Pasquarello's model, with a Gaussian charge and a fitted dipole between layers of calculated permittivity, lined up at the far atoms. As a check, HSE06 relaxed each state again in a cell of twice the area, without that search. A layer's band edges are calculated apart, in the same functional on a k-mesh, and lined up by the potential at its inner atoms. They are the bulk material's, and lack a thin layer's confinement, though a monolayer's are those of the lone sheet. A crystal's have r²SCAN's shift from spin–orbit coupling, which nothing else has, and a glass's lie in the tails of its bands. No energy has vibrations or temperature.", "known_errors": "Against 10 measured levels of dangling bonds at Si and SiC under SiO₂, HSE06 was 0.58 eV off on average (28% of the gap). That failed our check, as it did no better between like cases than predicting no change. On Si its +1/0 levels were on average 0.31 eV too low (28%), and its 0/−1 levels 0.13 eV too high (12%). On SiC those of a C adatom over a second-layer C, which may not be the measured centre, were 2.01 eV too high (62%). Against 46 measured levels of main-group defects in bulk crystals, placed in the middle of such stacks' channels, HSE06 gave a value for 43, and was 0.13 eV off on average (7% of the gap). That missed our marks, but beat predicting no change between like cases. Against 24 measured levels of transition metals placed likewise, HSE06 was 0.18 eV off on average (13% of the gap). That passed our check. Against 9 measured levels in insulators, which are less surely assigned, HSE06 gave a value for 7, and was 0.54 eV off on average (8% of the insulator's calculated gap), mostly too low. That missed our marks, but beat predicting no change between like cases. Against 36 measured valence offsets at insulators, HSE06 was 0.73 eV off on average (36% of their size), mostly too low. That missed our marks, but beat predicting no change between like cases. HSE06's isotropic hyperfine couplings were a median of 22% from 9 measured ones. That missed our marks, but beat predicting no change between like cases. This stack's HSE06 barrier for holes from amorphous HfO₂ into amorphous SiO₂, as a mean over its interfaces, is 0.37 eV (36%) under the median of 2 laboratories' measurements. A 4×4 k-mesh moved r²SCAN's formation energies of seven defects by up to 0.03 eV (about 1%) in a stack on Si that is 12 Å wide, and a Si vacancy's by 0.18 eV (about 5%) in one of 11 Å. The search for forms had one round unless the method says two, and it can miss a lower one, above all in a glass. After one round, a harder search put some charge over 0.1 eV lower in r²SCAN in 18 of 70 random defects, by 0.55 eV on average (19% of those formation energies) and up to 1.3. After two, a third round did so in 8 of 50 others, by 0.47 eV on average (23% of those formation energies) and up to 1.0. A state with fewer than two unpaired electrons had our DFT code's light search for lower electronic states, and its standard one lowered none of 180 such states. In 139 defects, VASP's r²SCAN levels on the same structures differed by 0.02 eV on average (0.8% of the first layer's HSE06 gap).", "notes": ["None of the other charges that were tried gave HSE06 a deep level in that range. This cell can't show a shallow level.", "The defect may have further levels in its own layer's wider gap, since a charge whose orbital lies in the bands of amorphous HfO₂ can't be kept on it here."], "conventions": "Edges, levels and orbitals count from each functional's own valence edge of amorphous HfO₂, where that layer comes nearest to the defect. A formation energy has the Fermi level there, and exchanges atoms with double hcp La and hcp Hf. A solid element has its r²SCAN structure, a dense k-mesh, and no spin unless it's Cr, Mn, Fe, Co or Ni. A hybrid's energy for a metal is a doubtful zero, as the program often warned there of an unstable state, and its search lowered Co and Ni by 0.1 to 0.3 eV an atom. Atoms keep their numbers in the clean stack. The near atoms' places count from the defect's centre, with z across the layers. Each is at its periodic image nearest that, so a bond may cross the cell's edge. An IAO charge is an atom's charge in our DFT code's intrinsic atomic orbitals.", "the_site_in_the_clean_stack_in_HSE06": {"atoms": [{"atom": "Hf21", "bonds_angstrom": ["O 2.034", "O 2.037", "O 2.109", "O 2.109", "O 2.209", "O 2.269", "O 2.329"], "iao_charge": 1.64}]}, "band_edges_eV": {"HSE06": {"amorphous HfO₂": {"valence": 0.0, "conduction": 5.55}, "amorphous SiO₂": {"valence": -0.47, "conduction": 7.0}}, "HISS": {"amorphous HfO₂": {"valence": 0.0, "conduction": 6.36}, "amorphous SiO₂": {"valence": -0.58, "conduction": 7.96}}, "TASK": {"amorphous HfO₂": {"valence": 0.0, "conduction": 5.32}, "amorphous SiO₂": {"valence": -0.49, "conduction": 8.01}}, "r²SCAN": {"amorphous HfO₂": {"valence": 0.0, "conduction": 4.44}, "amorphous SiO₂": {"valence": -0.39, "conduction": 5.97}}}, "lowest held charges as the Fermi level rises through the gap of amorphous HfO₂": {"HSE06": ["−1"], "HISS": ["−1"], "TASK": ["−1"], "r²SCAN": ["−1"]}, "charge_states": [{"charge": "−1", "formation_energy_eV": {"HSE06": 3.08, "HISS": 3.73, "r²SCAN": 2.24}, "in_HSE06": {"net_spin_moment_mu_B": 0, "atoms": [{"atom": "La226", "bonds_angstrom": {"O170": 2.29, "O115": 2.313, "O85": 2.332, "O187": 2.448, "O62": 2.537, "O208": 2.6, "O118": 2.983}, "iao_charge": 1.25}, {"atom": "Hf28", "bonds_angstrom": {"O115": 2.004, "O216": 2.046, "O75": 2.051, "O183": 2.077, "O92": 2.111, "O89": 2.329}, "iao_charge": 1.59, "iao_charge_in_the_clean_stack": 1.59}, {"atom": "O212", "bonds_angstrom": {"Hf13": 2.032, "Hf4": 2.054, "Hf5": 2.175}, "bond_angles_degrees": [94.7, 103.1, 129.0], "iao_charge": -0.76, "iao_charge_in_the_clean_stack": -0.78}], "new_bonds_angstrom": {"Hf16–O170": 2.59, "Hf22–O102": 2.26, "O62–La226": 2.54, "O85–La226": 2.33, "O115–La226": 2.31, "O118–La226": 2.98, "O170–La226": 2.29, "O187–La226": 2.45, "O208–La226": 2.6}, "broken_bonds_angstrom": {"Hf28–O212": 2.85}, "largest_move_of_a_host_atom_angstrom": {"within 5 Å": 0.71, "beyond": 0.24}, "included_correction_for_periodic_images_eV": -0.03, "near_atoms_angstrom": {"La226": [0.0, 0.0, 0.0], "O170": [1.85, -1.26, 0.48], "O115": [-1.76, 0.3, 1.46], "O85": [-0.25, 2.28, 0.4], "O187": [0.57, 0.74, 2.26], "O62": [-1.94, -1.02, -1.28], "O208": [-0.37, -2.57, -0.15], "O118": [-2.17, 1.61, -1.27], "Si150": [-1.95, -2.49, -0.44], "O67": [2.69, -0.23, -1.76], "Si138": [2.7, -1.6, -0.88], "Si146": [-1.55, 2.86, -0.37], "O102": [-0.3, -2.14, 2.5], "Hf31": [-1.13, 2.01, 2.41], "Si132": [-3.08, 0.2, -1.33], "O216": [-2.79, -2.3, 0.89], "Hf16": [0.8, -3.48, 1.3], "Hf28": [-3.52, -0.61, 1.79], "O75": [-4.03, 0.03, -0.09], "Hf5": [3.79, -1.21, 1.93], "O89": [-3.34, 1.15, 3.31], "O92": [-3.23, -2.01, 3.35], "O183": [-5.44, -0.1, 2.38], "Hf4": [4.51, -3.93, 0.61], "O212": [5.45, -2.61, 1.87], "Hf13": [-5.07, -2.83, 3.83]}}, "change of HSE06's formation energy in a cell of twice the area, eV": 0.04}], "to_add_to_HSE06's_formation_energies_eV": {"with Hf from amorphous HfO₂ that is in equilibrium with the element O": -10.39}, "charges_tried_and_not_held": {"HSE06": {"0": "the charge or a change of bonds went elsewhere in the stack"}, "r²SCAN": {"0": "a hole lay in the stack's own filled states, wholly or in part"}}, "agreement_of_the_functionals": {"formation_energies_of_one_sign": "1 of 1"}, "run_times": ["r²SCAN relaxation in our DFT code (225 atoms): 109 s on 16 vCPUs (AMD EPYC).", "search of the defect's forms with the learned potential PET-MAD, 2 runs (225 atoms): 165 to 199 s each on 16 vCPUs (AMD EPYC).", "r²SCAN single point with a search for lower states in our DFT code (225 atoms): 203 s on 16 vCPUs (AMD EPYC).", "r²SCAN rough single points on the proposed forms in our DFT code, 2 runs (225 atoms): 154 to 331 s each on 16 vCPUs (Intel Xeon).", "r²SCAN relaxation in our DFT code, 9 runs (225 atoms): 13 to 25 s each on one H100.", "relaxations with a learned potential, and not DFT, 2 runs (225 atoms): 6 to 8 s each on one shared H100.", "r²SCAN single point with a search for lower states in our DFT code (225 atoms): 15 s on one H100.", "HSE06 relaxation in our DFT code (225 atoms): 633 s on 16 vCPUs (AMD EPYC).", "HSE06 single point with a search for lower states in our DFT code (225 atoms): 48 s on one H200.", "HSE06 relaxation in our DFT code, 4 runs (225 to 450 atoms): 19 to 85 s each on one H100.", "HSE06 single point with a search for lower states in our DFT code (225 atoms): 49 s on one H100.", "HISS single point with a search for lower states in our DFT code (225 atoms): 65 s on one H100.", "HISS single point with a search for lower states in our DFT code (225 atoms): 75 s on one H200.", "TASK single point with a search for lower states in our DFT code (225 atoms): 15 s on one H100.", "TASK single point with a search for lower states in our DFT code (225 atoms): 191 s on 16 vCPUs (AMD EPYC)."]}